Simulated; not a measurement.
{"formula": "PbGdCuSe3", "space_group": "Cmcm", "property": "magnetocrystalline anisotropy and orbital moments", "method": {"name": "r²SCAN with spin–orbit coupling, in the projected form, by second variation, and then self-consistently, without the spins' canting", "program": "dft", "known_error": "On insulators of Gd and Eu in our tests, the results that passed our checks missed the measured anisotropy by up to 0.4 meV for each such atom. r²SCAN has no unique form for spins that can tilt. On 60 random magnets with small cells, in the DFT code but with older PAW data and coarser k-meshes, the spin–orbit part in its multicollinear form, which we trust less, differed from the projected form's by a median of 21%, and had the other sign for 6."}, "notes": ["These values belong to the calculated collinear order, which may well not be the real one, and another order would have others.", "A half-filled f shell has next to no orbital moment, so its own anisotropy is small. In our tests on gadolinium and on compounds of it and of europium, the results that passed our checks missed the measured anisotropy by up to 0.4 meV for each such atom in insulators, in r²SCAN, and by up to 1.8 in metals, in PBEsol.", "The anisotropy is for 0 K, and includes the dipolar energy. We haven't tested the orbital moments against measurements.", "The remaining notes are on the crystal's structure and ground state.", "The gap in r²SCAN+rVV10 is typically 20 to 30% too narrow, by our tests.", "With spin–orbit coupling a gap in r²SCAN+rVV10 is usually too narrow, so it needn't be nearer the real one than the gap without.", "r²SCAN+rVV10 can choose the wrong magnetic order, or give one to a crystal that really has none."], "structure": {"cell": {"a": 4.053, "b": 13.448, "c": 10.639}, "sites": [["Pb", "4c", 0, 0.2428, 0.25], ["Gd", "4a", 0, 0, 0], ["Cu", "4c", 0, 0.5308, 0.25], ["Se", "4c", 0, 0.9212, 0.25], ["Se", "8f", 0, 0.3581, 0.5688]], "relaxed_in": "r²SCAN+rVV10", "starting_structure": "a calculated one, made by putting other elements into a structure from the Materials Project or the Crystallography Open Database and relaxing it with the learned potential PET-OMat"}, "values": {"anisotropy_constant_MJ_per_m3": 0.036, "anisotropy_energy_meV_per_magnetic_atom": 0.032, "easy_axis": "b", "hard_axis": "c", "direction_is_clear_of_the_known_error": false, "orbital_moments_μB": {"spins along b": {"Gd": 0.025}, "spins along a": {"Gd": 0.024}}}, "ground_state": {"method": "r²SCAN+rVV10", "program": "dft", "energy_above_hull_meV_per_atom": 2, "magnetic_order": "antiferromagnetic"}, "notes_on_the_results": {"notes": ["In the calculated order, spins are parallel out to 4.05 Å, and opposed in all of the Gd–Gd pairs at 5.32 Å and in all at 6.69 Å. The real crystal's pattern can be another.", "Spin–orbit coupling is added to the collinear state by second variation, and then self-consistently. In r²SCAN the spin moments within atomic spheres are Gd ±6.98 μB. Without spin–orbit coupling, and on a rough k-mesh, the gap is about 1.5 eV. With the coupling, the narrowest in the self-consistent runs is 1.16 eV.", "The easiest direction comes out as b. Spins along a cost 0.032 meV per magnetic atom more, and along c, the hardest, 0.464. The barrier between the first two is K = 0.036 MJ/m³, to within about 0.001 from the k-points and their smearing. K is less than semilocal functionals can miss by for half-filled f shells, so which direction is easier isn't settled.", "In meV per magnetic atom, the energy along a less that along b is made of +0.124 from spin–orbit coupling in second variation, −0.002 from making it self-consistent and −0.090 from the dipolar fields between the atoms (without a sample's shape). Half the change in each element's spin–orbit energy is Pb +0.052, Gd +0.070, Cu −0.020, Se +0.026. That splits what two elements cause together equally between them, and would add up to the first part if second order were exact.", "Orbital moments are means over a site's atoms, projected on orthogonalised (Löwdin) atomic orbitals, in second variation, and positive where parallel to the atom's spin.", "The dipolar part is summed over the spin density of the run without spin–orbit coupling. It leaves out each atom's field on itself, taking an atom to be all the points that lie nearest to it. With touching spheres as the atoms, it would be −0.089 meV per magnetic atom, in place of −0.090.", "In its projected form, r²SCAN sees the spin density only along the direction that is being tested, so a tilt of the spins away from that direction has no exchange field. Symmetry lets the spins cant when they lie along some of these directions. The projected form leaves out the energy of that canting, which can exceed the whole anisotropy, and reverse its sign. Second variation in the multicollinear form, which includes canting but can also give an ion a false anisotropy, above all one of spin ½, would make the whole energy along a less that along b +0.0324 meV per magnetic atom, in place of +0.0324.", "The finest k-mesh has 384 points, with a smearing of 0.05 eV. The directions are compared by their free energies at that smearing. The PAW data and the cutoff, of 495 eV, are the defaults of the DFT code."]}, "run_times": {"this_property": ["r²SCAN single point (12 atoms, 48 k-points, spin-polarised): 15 s on 16 vCPUs (Intel Xeon).", "NumPy and SciPy, dipolar sum over the spin density: 5 s on 16 vCPUs (Intel Xeon).", "r²SCAN single point with force-theorem magnetic anisotropy, continued from the converged state, 2 runs (12 atoms, 48 k-points, spin-polarised): 36 s and 1.7 min (384-point k-mesh for the non-self-consistent bands) on 16 vCPUs (Intel Xeon).", "r²SCAN+SOC single point, 3 runs (12 atoms, 384 k-points, non-collinear): 2.4 to 2.7 min each on 16 vCPUs (Intel Xeon), summing to 7.7 min.", "r²SCAN single point with force-theorem magnetic anisotropy (12 atoms, 48 k-points, 384-point k-mesh for the non-self-consistent bands, spin-polarised): 2.6 min on 16 vCPUs (Intel Xeon).", "Together these used 3.4 vCPU-hours."]}}